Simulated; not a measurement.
{"material": "amorphous SiO₂/largely crystalline HfO₂ with an oxide layer of 75% Ag and 25% C", "family": "dipole layers between amorphous silica and largely crystalline hafnia", "design": {"dopant": "C", "codopant": "Ag", "share": 75}, "added_cations_1e14_per_cm2": {"Ag": 5.44, "C": 1.81}, "method": "Learned potentials made this structure. NEP89 quenched the two films, and PET-MAD relaxed them, and then, with every mass set to 25 u, melted the middle of the stack at 5000 K, held it at 3200 K for 4.5 ps, cooled it to 1400 K in 9 ps and then to 100 K, and relaxed it. r²SCAN at 500 eV (PAW, Γ point, dipole correction) then relaxed it for up to 12 steps, towards 0.12 eV/Å. Atoms tagged 0 stayed where the potentials put them, and those tagged 2 moved as one body. The undoped stacks' and crystalline oxides' values were calculated beforehand in the DFT code, with the same PAW files. A threshold shift is the vacuum step of a blank, which is the same stack with a layer of HfO₂, less this stack's. In trials with C alone, no chain of bonds joined the silica to the hafnia in 12 of 16 cells. The shift of such a cell is that of two separate faces with the oxide between them, and not of a bonded gate stack. About half of the carbon was free CO₂.", "check_against_measurements": "This method missed its check: for six elements, differences between mean shifts were 0.32 V off, where 0.25 was allowed and predicting no change gives 0.44. That supports a large change's direction, and not its size. The other quantities are unchecked. No measured shift was compared for Ag. No measured shift was compared for C.", "limits": "There is no silicon channel, gate metal or fixed charge, and the layer was put at the interface by hand. The potentials have no explicit long-range electrostatics. PET-MAD's energies favour large dipoles more than r²SCAN's do, so it probably exaggerates differences between layers. The slab's free faces can set its gap. The melt's height is fixed by an assumed volume for each oxide, which the added thickness mostly repeats.", "note": "This is one small glass. Its step scatters from glass to glass by 0.6 to 1.2 V, depending on the layer, so only the mean of many is a prediction. A state's shares are as the DFT code divides it among the atoms, and another division would give other shares.", "zero_of_the_shifts": "The blank only adds HfO₂ to HfO₂, which should shift nothing, yet its vacuum step lies 0.26 ± 0.05 V from that of the stack with no layer, for an unknown cause. So the zero of these shifts is unsure by about that much, and those from the blank were mostly more negative than the measured ones.", "threshold_shift_of_all_cells_V": {"mean": -0.906, "standard_error": 0.093, "cells": 125, "mean_from_the_stack_with_no_layer": -0.631}, "r2SCAN": {"vacuum_step_hafnia_less_silica_eV": 1.632, "slab_gap_eV": 2.098, "highest_filled_state_shares": {"Si": 0.0, "O": 0.93, "Hf": 0.04, "C": 0.0, "Ag": 0.02}, "lowest_empty_state_shares": {"Si": 0.03, "O": 0.41, "Hf": 0.04, "C": 0.01, "Ag": 0.52}, "threshold_shift_V": -2.028, "largest_force_left_eV_per_angstrom": 0.115, "dopants": {"Ag": {"effective_coordination_number": 2.8, "oxygen_bond_angstrom": 2.268, "share_of_its_oxygens_on_Si": 0.29, "share_of_its_oxygens_on_Hf": 0.71}, "C": {"effective_coordination_number": 2.87, "oxygen_bond_angstrom": 1.28, "share_of_its_oxygens_on_Si": 0.17, "share_of_its_oxygens_on_Hf": 0.5}}, "Si_O_Si_bridges": 44, "oxygens_on_one_Si": 8, "O_O_bonds": 0}, "structure_from_the_learned_potentials": {"cell_angstrom": [10.5, 10.5, 30.0], "elements": "Si O O Si Si Si Si O O Si Si O Si O O O O O O Si O O Si O O O O Si O Si O Si O O O O O O Si O O O Si O Si O Si Si O Si O Si Si O O Si O O O O O O O Si O Si O O O O O O O O O O Hf O O O O O O Hf Hf O Hf Hf Hf Hf O Hf O O Hf Hf Hf O O O O O O Hf Hf O O O O O O O Hf O O Hf O O O O O Hf O Hf O O O O O O O Hf O Hf O Hf Hf O O O Hf O Hf Hf C O O C O Ag O O O O Ag Ag Ag Ag Ag", "tags": "111001111100101010001101100110101000101010111000011100101001101101110101111211211211111112111211211121221121112122111221211122121221121121112211111111111111111", "positions_angstrom": [[0.528, 1.161, 12.992], [4.314, 4.436, 10.767], [6.406, 3.859, 20.206], [3.596, 3.694, 6.743], [5.059, 10.08, 8.563], [7.374, 5.483, 13.272], [2.674, 6.652, 12.244], [8.095, 0.216, 12.239], [9.871, 2.223, 12.615], [7.989, 3.69, 19.738], [6.963, 6.134, 8.33], [6.933, 4.547, 8.621], [9.334, 10.028, 11.248], [4.485, 0.013, 5.352], [6.131, 4.657, 12.65], [4.47, 0.942, 7.867], [0.685, 1.058, 14.609], [0.477, 1.61, 8.01], [4.698, 9.013, 7.415], [1.615, 8.083, 7.202], [3.638, 5.52, 12.945], [10.316, 5.881, 9.45], [4.222, 6.594, 6.696], [0.207, 4.38, 11.559], [8.302, 3.565, 10.801], [10.227, 4.294, 7.352], [6.672, 10.283, 8.729], [4.534, 9.202, 11.442], [4.225, 2.778, 12.8], [5.058, 1.201, 6.349], [8.656, 4.47, 13.229], [3.952, 9.093, 5.951], [9.865, 0.121, 9.85], [4.401, 7.62, 5.415], [2.312, 8.982, 5.993], [0.42, 6.954, 7.129], [1.603, 7.032, 13.362], [8.428, 6.353, 7.628], [4.402, 3.191, 9.74], [5.656, 6.439, 7.438], [1.968, 1.538, 12.407], [4.059, 3.789, 8.29], [3.5, 1.564, 11.929], [3.5, 1.978, 10.366], [7.316, 3.274, 9.55], [4.502, 2.638, 5.899], [7.608, 0.792, 7.83], [0.862, 3.185, 7.827], [8.03, 2.126, 8.702], [7.299, 7.756, 11.091], [8.847, 5.576, 17.017], [0.926, 5.014, 10.264], [9.959, 5.845, 7.868], [2.048, 3.235, 6.727], [8.699, 8.587, 10.922], [10.395, 0.1, 8.264], [6.903, 7.03, 9.702], [1.39, 3.783, 9.254], [3.802, 5.15, 6.094], [4.325, 9.615, 9.896], [4.195, 0.109, 12.243], [8.996, 0.065, 7.401], [2.141, 6.473, 17.512], [4.587, 4.357, 12.365], [0.916, 9.347, 8.003], [9.36, 3.648, 12.03], [5.904, 2.61, 9.961], [6.084, 8.719, 11.62], [6.688, 1.162, 6.514], [2.037, 6.032, 10.861], [2.917, 7.122, 7.611], [7.652, 6.715, 12.263], [3.441, 7.673, 21.053], [0.904, 0.778, 20.12], [9.755, 8.3, 17.768], [6.764, 0.212, 24.648], [5.644, 2.227, 21.607], [6.557, 9.967, 17.767], [8.694, 5.988, 23.007], [1.511, 3.348, 19.921], [3.346, 3.324, 17.897], [9.958, 3.948, 22.266], [0.848, 8.646, 20.013], [7.447, 0.751, 16.394], [0.187, 9.948, 18.551], [8.895, 2.437, 20.18], [2.593, 1.575, 19.142], [5.426, 6.693, 19.915], [0.077, 2.31, 21.249], [5.292, 5.789, 23.517], [9.119, 7.477, 20.821], [7.064, 10.119, 19.846], [9.024, 10.022, 19.923], [3.605, 9.38, 23.475], [4.288, 9.596, 17.571], [10.342, 5.869, 21.601], [7.631, 7.567, 22.301], [3.44, 0.238, 20.443], [7.649, 3.434, 18.164], [4.247, 5.872, 15.869], [6.676, 4.79, 24.491], [0.089, 10.234, 12.287], [0.396, 7.489, 22.771], [5.524, 9.831, 23.457], [2.372, 7.534, 19.268], [4.44, 7.928, 18.641], [7.438, 2.655, 22.558], [6.146, 6.134, 21.733], [4.191, 1.017, 17.995], [3.55, 5.447, 19.726], [2.016, 2.452, 22.392], [8.869, 5.007, 20.051], [2.768, 0.523, 22.22], [6.09, 7.859, 23.627], [6.128, 2.112, 16.694], [9.042, 6.643, 18.745], [4.089, 2.713, 20.261], [6.41, 0.244, 21.84], [4.65, 4.075, 22.494], [6.414, 8.436, 20.709], [3.538, 6.52, 24.019], [2.964, 4.098, 21.415], [8.6, 2.599, 15.726], [7.572, 4.256, 16.344], [8.573, 9.246, 22.919], [9.917, 0.78, 22.362], [7.062, 6.702, 18.826], [8.929, 2.376, 24.597], [6.234, 1.435, 19.676], [1.865, 5.614, 21.985], [4.485, 1.266, 23.044], [0.001, 2.039, 16.343], [8.483, 9.21, 13.892], [8.206, 0.904, 23.478], [0.661, 6.042, 19.553], [10.232, 9.247, 21.668], [8.331, 4.031, 23.692], [1.235, 1.074, 17.588], [5.637, 4.782, 17.266], [2.287, 9.275, 18.02], [2.488, 7.647, 22.775], [1.483, 9.578, 22.523], [5.33, 2.897, 18.475], [1.873, 4.667, 18.274], [5.02, 4.942, 16.065], [3.562, 7.986, 11.85], [4.407, 9.44, 15.614], [7.952, 10.282, 13.496], [7.247, 0.488, 14.292], [5.701, 7.699, 15.22], [0.656, 3.751, 16.956], [7.266, 5.985, 14.801], [5.477, 4.123, 15.18], [9.266, 0.571, 17.206], [1.934, 6.84, 15.464], [10.28, 8.01, 13.608], [4.458, 1.915, 15.136], [8.594, 7.782, 15.926], [2.514, 10.278, 15.08]]}, "structure_after_r2SCAN": {"cell_angstrom": [10.5, 10.5, 30.0], "elements": "Si O O Si Si Si Si O O Si Si O Si O O O O O O Si O O Si O O O O Si O Si O Si O O O O O O Si O O O Si O Si O Si Si O Si O Si Si O O Si O O O O O O O Si O Si O O O O O O O O O O Hf O O O O O O Hf Hf O Hf Hf Hf Hf O Hf O O Hf Hf Hf O O O O O O Hf Hf O O O O O O O Hf O O Hf O O O O O Hf O Hf O O O O O O O Hf O Hf O Hf Hf O O O Hf O Hf Hf C O O C O Ag O O O O Ag Ag Ag Ag Ag", "tags": "111001111100101010001101100110101000101010111000011100101001101101110101111211211211111112111211211121221121112122111221211122121221121121112211111111111111111", "positions_angstrom": [[0.447, 1.033, 12.87], [4.199, 4.365, 10.787], [6.046, 3.501, 19.943], [3.596, 3.694, 6.743], [5.059, 10.08, 8.563], [7.299, 5.342, 13.145], [2.665, 6.646, 12.192], [8.0, 0.156, 12.089], [9.852, 2.133, 12.423], [7.63, 3.329, 19.484], [6.963, 6.134, 8.33], [6.933, 4.547, 8.621], [9.261, 9.948, 11.18], [4.485, 0.013, 5.352], [6.094, 4.484, 12.505], [4.47, 0.942, 7.867], [0.486, 0.921, 14.477], [0.477, 1.61, 8.01], [4.698, 9.013, 7.415], [1.615, 8.083, 7.202], [3.63, 5.532, 12.918], [10.308, 5.873, 9.446], [4.222, 6.594, 6.696], [0.204, 4.38, 11.563], [8.312, 3.597, 10.744], [10.227, 4.294, 7.352], [6.672, 10.283, 8.729], [4.538, 9.172, 11.433], [4.056, 2.727, 12.794], [5.058, 1.201, 6.349], [8.614, 4.37, 13.192], [3.952, 9.093, 5.951], [9.844, 0.086, 9.822], [4.401, 7.62, 5.415], [2.312, 8.982, 5.993], [0.42, 6.954, 7.129], [1.531, 7.069, 13.214], [8.428, 6.353, 7.628], [4.362, 3.156, 9.746], [5.656, 6.439, 7.438], [1.91, 1.352, 12.32], [4.059, 3.789, 8.29], [3.453, 1.491, 11.902], [3.488, 1.901, 10.327], [7.295, 3.272, 9.54], [4.502, 2.638, 5.899], [7.608, 0.792, 7.83], [0.862, 3.185, 7.827], [8.03, 2.126, 8.702], [7.271, 7.693, 11.067], [8.518, 5.191, 16.813], [0.92, 5.009, 10.263], [9.959, 5.845, 7.868], [2.048, 3.235, 6.727], [8.664, 8.502, 10.826], [10.395, 0.1, 8.264], [6.832, 7.029, 9.668], [1.39, 3.783, 9.254], [3.802, 5.15, 6.094], [4.341, 9.579, 9.881], [4.207, 0.073, 12.215], [8.996, 0.065, 7.401], [1.681, 6.183, 17.272], [4.503, 4.273, 12.396], [0.916, 9.347, 8.003], [9.358, 3.603, 11.978], [5.884, 2.614, 9.948], [6.073, 8.652, 11.62], [6.688, 1.162, 6.514], [2.049, 6.023, 10.802], [2.917, 7.122, 7.611], [7.628, 6.573, 12.155], [3.057, 7.308, 20.787], [0.543, 0.426, 19.853], [9.384, 7.978, 17.49], [6.384, -0.16, 24.38], [5.259, 1.866, 21.354], [6.179, 9.662, 17.494], [8.314, 5.616, 22.74], [1.147, 2.993, 19.646], [2.99, 2.996, 17.56], [9.578, 3.576, 21.998], [0.452, 8.32, 19.729], [7.058, 0.493, 16.149], [-0.207, 9.64, 18.282], [8.529, 2.071, 19.916], [2.228, 1.215, 18.878], [5.061, 6.338, 19.642], [-0.299, 1.938, 20.999], [4.912, 5.416, 23.249], [8.747, 7.115, 20.564], [6.687, 9.769, 19.598], [8.638, 9.675, 19.658], [3.225, 9.008, 23.208], [3.964, 9.243, 17.316], [9.961, 5.498, 21.354], [7.251, 7.194, 22.034], [3.087, -0.107, 20.18], [7.286, 3.048, 17.909], [3.85, 5.625, 15.813], [6.296, 4.418, 24.223], [-0.001, 10.088, 12.229], [0.016, 7.117, 22.504], [5.144, 9.459, 23.189], [1.988, 7.238, 19.013], [4.059, 7.582, 18.382], [7.058, 2.283, 22.29], [5.756, 5.771, 21.452], [3.813, 0.685, 17.7], [3.167, 5.084, 19.428], [1.636, 2.079, 22.124], [8.497, 4.65, 19.783], [2.388, 0.151, 21.952], [5.71, 7.487, 23.36], [5.728, 1.847, 16.399], [8.699, 6.304, 18.504], [3.713, 2.377, 19.972], [6.03, -0.128, 21.572], [4.27, 3.703, 22.226], [6.029, 8.08, 20.435], [3.158, 6.148, 23.752], [2.578, 3.724, 21.165], [8.23, 2.303, 15.464], [7.213, 3.936, 16.124], [8.193, 8.874, 22.651], [9.537, 0.408, 22.095], [6.716, 6.369, 18.567], [8.549, 2.003, 24.329], [5.854, 1.08, 19.416], [1.485, 5.242, 21.717], [4.105, 0.894, 22.776], [-0.383, 1.775, 16.154], [8.262, 9.027, 13.636], [7.826, 0.532, 23.21], [0.284, 5.704, 19.312], [9.851, 8.876, 21.413], [7.951, 3.659, 23.425], [0.861, 0.751, 17.327], [5.304, 4.474, 17.075], [1.932, 8.983, 17.767], [2.108, 7.275, 22.507], [1.103, 9.206, 22.256], [4.987, 2.561, 18.24], [1.529, 4.365, 18.054], [4.673, 4.723, 15.904], [3.558, 7.962, 11.802], [4.032, 9.007, 15.382], [7.736, 10.113, 13.293], [6.928, 0.235, 14.052], [5.361, 7.372, 14.923], [0.308, 3.46, 16.733], [7.006, 5.819, 14.65], [5.135, 4.002, 14.936], [8.869, 0.286, 16.983], [1.683, 6.741, 15.295], [10.163, 7.922, 13.719], [3.5, 1.963, 15.482], [8.174, 7.53, 15.75], [2.083, 9.869, 15.014]]}, "run_times": ["melt and quench of 2 cells with the learned potential PET-MAD, 64 runs (159 atoms): 2,135 to 7,452 s each on 4 vCPUs (AMD EPYC, Intel Xeon).", "r²SCAN relaxation, 126 runs (159 atoms): 114 to 886 s each on 16 vCPUs (AMD EPYC, Intel Xeon).", "HSE06 single point, 4 runs (159 atoms): 567 to 666 s each on 16 vCPUs (AMD EPYC, Intel Xeon)."]}